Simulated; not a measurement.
{"property": "core-level binding energies and their shifts (XPS)", "surface": "α-cristobalite SiO₂(101) with 2.4 OSiMe₃ and 2.4 OH per nm²", "species": "Si(OEt)4 (tetraethoxysilane), adsorbed whole. No atom of it is within bonding distance of the surface. It accepts 1 hydrogen bond.", "structure_from": "r²SCAN+rVV10 in our DFT code relaxed it, after a search with a learned potential. It's the lowest structure found in which the adsorbate stays whole, and its reactions, which may lead lower, weren't searched for. In that functional it lies at -0.91 eV from the clean slab and the free adsorbate.", "series": ["Core levels after adsorption of the compounds SiX4 on α-cristobalite SiO₂(101) with 2.4 OSiMe₃ and 2.4 OH per nm², changing the ligands", "Core levels after adsorption of Si(OEt)4 on the metals, nitrides and oxides that meet in selective deposition, changing the surface", "Core levels after adsorption of Si(OEt)4 on α-cristobalite SiO₂(101), changing how the surface is ended"], "slab": "The slab was cut from the bulk crystal, with two sheets of tetrahedra. Its lowest layers are held at the bulk's places, and their cut bonds are capped with H. Its top was annealed with the learned potential PET-MAD-S 1.6, and r²SCAN+rVV10 then chose among several forms. SiMe₃ took the place of H in half of the silanols. Here its cell has 68 O, 37 Si, 68 H and 20 C in all, on 1.63 nm², which makes 0.61 of the added species per nm². The groups are crowded, and this is one of several ways to place them.", "definition": "A binding energy is the energy that takes one electron out of that atom's core shell, with the other electrons relaxed and the nuclei held, as in the main line of an X-ray photoelectron spectrum (XPS). It counts from the clean face's vacuum level, with the substrate's own lines held where they are on the clean face, as spectra are aligned in practice. A measured spectrum counts from the sample's Fermi level, and so lies several eV lower, so it's the distances between the lines here, the substrate's included, that compare with one. A shift is this line less the other, so that a positive one is a higher binding energy. Its initial-state part is the change in the depth of the shell's Kohn–Sham level without a hole, and its final-state part is the rest, which is negative where the hole is better screened. Satellites, multiplets and vibrations are left out.", "method": "Plane-wave PAW DFT in VASP 6.6.1, in r²SCAN, HSE06 and PBEsol, all on that one structure, with a cutoff of 450 eV, real-space projectors, Gaussian smearing of 0.05 eV, the Γ point, and the Coulomb kernel cut off across the vacuum. The PAW files are O, Si_GW, H and C. Each energy is the difference of two self-consistent total energies, with and without the hole (ΔSCF). The hole is spherical and has no spin, and the rest of the core is frozen. The runs have no spin. The electron leaves the slab. Our own classical correction turns the thin slab, with a hole in every cell, into a thick solid with one hole. It treats the hole as a charge in a layered dielectric (after Komsa and Pasquarello, Phys. Rev. Lett. 110, 095505, 2013), whose permittivity is the slab's own answer to a field in r²SCAN. With a hole the bands' fillings are held, with few or no empty bands, so VASP's warnings of too few bands and of their order are expected. The energy is minimised until a step gains under 3 meV, or for at most 16 steps (twice, if those still gain over 30), in PBEsol from the ground state's orbitals, and then in each other functional from the last one's. That aims at the state which grows out of the ground state, though where the hole pulls an empty level down, electrons can drift into it. Charges are Bader's, from critic2, and count the hole's own. They're only a rough guide to a shift, since a hole makes its atom's basin swell, and the border between two atoms of one element moves easily. So a species' gain of Bader electrons overstates what the hole draws from the slab, most of all where its atom is bonded to the surface. A bond here is a distance within about 0.4 Å of the sum of two covalent radii.", "scale": "The calculation gives only differences, so each functional is made to match one measured line of each element, which no shift depends on: Si 2p3/2 at 107.1 eV in SiH4 gas (our estimate from the 107.3 eV that Ozaki et al., 2016 give for Si 2p, which we take for the doublet's centre); O 1s at 539.9 eV in H2O gas (as given by Ozaki et al., 2016); C 1s at 290.84 eV in CH4 gas (as given by Wang and Chong, 2025).", "known_errors": "Our lab check was on OH, water and small molecules on oxides, half of them on TiO₂. r²SCAN missed 14 measured shifts between two lines of one element in one sample by 0.30 eV on average, or 11% of their mean size (HSE06 by 0.31 eV and PBEsol by 0.29 eV), and by 1.1 at most, and had the right sign in 14 of the 14 of 0.2 eV or more. It missed 4 distances between lines of unlike elements by 0.34 eV on average, or 0.16% (HSE06 by 0.26 eV and PBEsol by 0.53 eV), and by 0.5 at most. That met our own marks. It had no case like this one, with such a species on this sort of substrate, so these values' errors may be larger. On the molecules by which we chose the PAW files, r²SCAN's shifts differed on average from those of all-electron PySCF, whose whole core relaxes, by 0.18 eV for Si (7%; 6 molecules; 0.11 eV in the final-state part alone), 0.03 eV for O (2%; 8 molecules; 0.05 eV in the final-state part alone) and 0.05 eV for C (1%; 10 molecules; 0.03 eV in the final-state part alone). In tests on a few insulators and semiconductors, a line moved by 0.03 eV on average and 0.16 at most with the holes twice as far apart, at the same coverage (21 holes, in PBEsol); by 0.03 eV on average and 0.10 at most with a thicker slab (9 holes, in PBEsol); by 0.01 eV on average and 0.08 at most with a finer k-mesh (15 holes, in PBEsol); by 0.03 eV on average and 0.13 at most with a cutoff of 600 eV and exact projectors (9 holes, in r²SCAN). Between our thin slabs of one compound, the distance of the substrate's own lines from each other varies by up to about 0.4 eV (0.7 in SrTiO₃). No shift of a surface species from a free molecule was checked against measurements, and such a one also has the error of the face's vacuum level. The lines are for this coverage, and include the field of the species in the other cells. In three PBEsol tests outside metals, a quarter of the coverage moved a line by 0.14 to 0.37 eV, or 14 to 27% of the species' change to the vacuum level. A line also depends on its structure: bonds 0.02 Å shorter moved one molecule's Hf 4f by 0.22 eV.", "substrate": {"about": "Its own lines are of a hole on one atom near the clean slab's middle, which is only 7 Å under its outermost atoms, moved by their initial-state shifts to the mean of that element's atoms there.", "binding_energy_eV": {"Si 2p3/2": {"r²SCAN": 107.84, "HSE06": 107.87, "PBEsol": 107.58}, "O 1s": {"r²SCAN": 537.27, "HSE06": 537.23, "PBEsol": 537.22}}, "electronic_permittivity_in_the_slab's_middle_in_r²SCAN": 2.2, "change_of_the_vacuum_level_from_the_clean_face's_in_r²SCAN_eV": -0.34}, "lines": [{"line": "Si 2p3/2", "atom": "Si1", "which_is": "Si in Si(OEt)4 (which has no bond to the surface), bonded to 4 O", "atoms_like_it_with_itself": 1, "bond_lengths_ang": {"O": [1.62, 1.62, 1.63, 1.63]}, "height_over_the_clean_face's_outermost_heavy_atom_ang": 0.6, "binding_energy_eV": {"r²SCAN": 107.29, "HSE06": 107.34, "PBEsol": 107.11}, "shifts": [{"from": "the substrate's own line", "eV": {"r²SCAN": -0.55, "HSE06": -0.53, "PBEsol": -0.48}, "initial-state_part_in_r²SCAN_eV": -0.53, "final-state_part_in_r²SCAN_eV": -0.02}, {"from": "free Si(OEt)4's Si bonded to 4 O", "eV": {"r²SCAN": -0.21, "HSE06": -0.21, "PBEsol": -0.25}, "initial-state_part_in_r²SCAN_eV": 0.5, "final-state_part_in_r²SCAN_eV": -0.71}], "in_r²SCAN": {"bader_charge_without_and_with_the_hole_e": [3.2, 3.42], "species'_gain_of_bader_electrons_with_the_hole": 0.07, "correction_for_the_hole's_images_already_included_eV": 2.39}}, {"line": "O 1s", "atom": "O2", "which_is": "O in Si(OEt)4 (which has no bond to the surface), bonded to C and Si", "atoms_like_it_with_itself": 4, "bond_lengths_ang": {"C": [1.43], "Si": [1.62]}, "height_over_the_clean_face's_outermost_heavy_atom_ang": 1.8, "binding_energy_eV": {"r²SCAN": 537.24, "HSE06": 537.21, "PBEsol": 537.3}, "shifts": [{"from": "the substrate's own line", "eV": {"r²SCAN": -0.03, "HSE06": -0.02, "PBEsol": 0.08}, "initial-state_part_in_r²SCAN_eV": -0.06, "final-state_part_in_r²SCAN_eV": 0.03}, {"from": "free Si(OEt)4's O bonded to C and Si", "eV": {"r²SCAN": -0.32, "HSE06": -0.33, "PBEsol": -0.36}, "initial-state_part_in_r²SCAN_eV": 0.33, "final-state_part_in_r²SCAN_eV": -0.65}], "in_r²SCAN": {"bader_charge_without_and_with_the_hole_e": [-1.4, -0.79], "species'_gain_of_bader_electrons_with_the_hole": 0.06, "range_of_the_like_atoms'_initial-state_shifts_from_this_one_eV": [-0.01, 0.3], "correction_for_the_hole's_images_already_included_eV": 2.48}}, {"line": "C 1s", "atom": "C3", "which_is": "C in Si(OEt)4 (which has no bond to the surface), bonded to 2 H, O and C", "atoms_like_it_with_itself": 4, "bond_lengths_ang": {"H": [1.1, 1.1], "O": [1.43], "C": [1.51]}, "height_over_the_clean_face's_outermost_heavy_atom_ang": -0.6, "binding_energy_eV": {"r²SCAN": 291.36, "HSE06": 291.4, "PBEsol": 291.28}, "shifts": [{"from": "free Si(OEt)4's C bonded to 2 H, O and C", "eV": {"r²SCAN": -0.64, "HSE06": -0.64, "PBEsol": -0.71}, "initial-state_part_in_r²SCAN_eV": 0.24, "final-state_part_in_r²SCAN_eV": -0.88}], "in_r²SCAN": {"bader_charge_without_and_with_the_hole_e": [0.45, -0.56], "species'_gain_of_bader_electrons_with_the_hole": 0.06, "range_of_the_like_atoms'_initial-state_shifts_from_this_one_eV": [-0.02, 0.12], "correction_for_the_hole's_images_already_included_eV": 2.29}}, {"line": "C 1s", "atom": "C4", "which_is": "C in Si(OEt)4 (which has no bond to the surface), bonded to 3 H and C", "atoms_like_it_with_itself": 4, "bond_lengths_ang": {"H": [1.09, 1.09, 1.09], "C": [1.51]}, "height_over_the_clean_face's_outermost_heavy_atom_ang": -0.1, "binding_energy_eV": {"r²SCAN": 289.7, "HSE06": 289.71, "PBEsol": 289.66}, "shifts": [{"from": "free Si(OEt)4's C bonded to 3 H and C", "eV": {"r²SCAN": -0.73, "HSE06": -0.73, "PBEsol": -0.78}, "initial-state_part_in_r²SCAN_eV": 0.14, "final-state_part_in_r²SCAN_eV": -0.87}], "in_r²SCAN": {"bader_charge_without_and_with_the_hole_e": [0.0, -1.13], "species'_gain_of_bader_electrons_with_the_hole": 0.06, "range_of_the_like_atoms'_initial-state_shifts_from_this_one_eV": [-0.12, 0.27], "correction_for_the_hole's_images_already_included_eV": 2.3}}], "agreement_of_the_functionals": {"shifts_whose_sign_they_agree_on": 5, "shifts_whose_sign_they_disagree_on": 0, "other_shifts_within_0.1_eV_of_zero_in_one_or_more": 1, "their_mean_span": "0.06 eV, or 16% of the shifts' mean size"}, "clean_face's_top_atoms'_binding_energies_in_r²SCAN_eV": ["C bonded to 3 H and Si, 0.0 Å deep: 289.00", "Si bonded to O and 3 C, 1.4 Å deep: 105.70", "O bonded to H and Si, 3.3 Å deep: 537.76", "Si bonded to 4 O, 4.9 Å deep: 107.86", "O bonded to 2 Si, 2.7 Å deep: 536.72", "C bonded to 3 H and Si, 0.8 Å deep: 288.84", "C bonded to 3 H and Si, 1.9 Å deep: 288.60", "Si bonded to 4 O, 4.3 Å deep: 107.73"], "structure": {"about": "In Å, with z along the outward normal. The atoms with lines are numbered, and the rest of the species and the slab's nearest atoms follow.", "cell_ang": [[12.857, 0.0, 0.0], [-2.052, 12.692, 0.0], [0.0, 0.0, 26.0]], "atoms": ["Si1 0.00 0.00 0.00", "O2 0.05 1.11 1.18", "C3 2.11 -1.27 -1.23", "C4 -2.49 1.72 -0.76", "C 3.12 -2.26 -0.70", "O 1.48 -0.63 -0.12", "H 2.63 -3.00 -0.07", "H 3.88 -1.75 -0.11", "H 3.62 -2.78 -1.53", "H 1.36 -1.78 -1.85", "H 2.60 -0.51 -1.85", "C -1.68 1.12 -1.89", "O -0.40 0.60 -1.47", "H -3.39 2.16 -1.17", "H -2.78 0.96 -0.03", "H -1.93 2.50 -0.24", "H -2.23 0.31 -2.37", "H -1.46 1.87 -2.65", "C -0.49 -2.21 2.45", "C -1.54 -1.39 1.74", "O -1.16 -1.08 0.40", "H -0.31 -3.15 1.93", "H 0.46 -1.67 2.50", "H -0.81 -2.43 3.47", "H -2.48 -1.93 1.67", "H -1.73 -0.45 2.28", "C 0.71 1.56 3.44", "C 1.16 1.49 2.00", "H 0.37 0.58 3.79", "H 1.54 1.89 4.08", "H -0.11 2.26 3.55", "H 1.51 2.47 1.66", "H 1.97 0.78 1.87", "H 0.40 0.48 -3.10", "H -1.68 -1.89 -1.66", "H -2.00 4.13 -1.91", "H 1.11 -4.09 -1.68", "H 0.20 -3.40 -0.34", "H -3.84 -0.97 -0.79", "H 5.79 -0.50 -0.95", "H 2.69 1.70 -0.74", "H 0.65 4.42 0.39", "H 0.65 3.00 -0.64", "O 4.07 -2.56 -4.03", "H 5.82 -3.84 -0.79", "H 5.15 -0.97 -2.53", "H 5.64 -4.03 -2.53", "H 4.14 0.84 -0.26", "H -0.83 -2.20 -3.18", "H 6.85 1.85 -1.03", "H -3.63 -2.70 -0.56", "H 3.05 -5.42 -1.05", "H 3.53 -1.76 -3.99", "H 3.88 2.50 0.29", "O 0.78 0.71 -3.96", "H -4.90 -1.85 0.32", "C 0.99 4.03 -0.57"]}, "run_times": ["the ground state of a slab in VASP, in PBEsol and then r²SCAN and then HSE06, with its answer to a field (193 atoms): 2,128 s on 16 vCPUs (AMD EPYC).", "a core hole of a slab in VASP, in PBEsol and then r²SCAN and then HSE06, 4 runs (193 atoms): 1,168 to 1,293 s each on 16 vCPUs (AMD EPYC, Intel Xeon)."]}